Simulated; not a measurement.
{"formula": "ZnCrAs2O7", "space_group": "P2_1/c", "property": "orbital make-up of the electronic states", "method": {"name": "r²SCAN+U (U = 1 eV on Cr), with Löwdin's projections of the states", "program": "our DFT code", "known_error": "In our tests on eleven compounds of Cr to Ni, VASP's U, which acts on other orbitals than our DFT code's, gave the d states 1 to 9 points more of the valence edge, in one made the lowest empty state another band's, and moved the d states' centre up by up to 0.4 eV and the anion's p down by up to 0.6 in the five where those were compared, while another choice of orbitals often changes a share by 10 to 60% of itself."}, "notes": ["Our DFT code projects the states on free atoms' orbitals, made orthogonal by Löwdin's method, and our own script averages over energy, so counts and shares are approximate.", "A shell's centre is the mean energy of the middle 80% of its filled states, over all its element's atoms, and its marks are the means around their 10% and 90% points. Its count includes its share of the bonds, so a formally empty shell has one too.", "What a shell has below the lowest energy that is counted, as in the 2s bands of N, O and F, is left out, so its count can be short.", "In our tests against measurement (in arXiv:1505.05245 and arXiv:2007.11150), r²SCAN put the d states of Zn and Cd 1.6 to 3.2 eV too high.", "Energies are from the valence-band top, and states are counted down to −12 eV, or −17 for Zn 3d and As 4s. A shell may have gaps between its marks, so its centre is a mean and needn't be a level. Weight in a distant band can pull a mark far out, and the centre too.", "The U lowers the filled states of the shell that it acts on and raises the empty ones, so these figures depend on its size.", "The shares of the highest filled and the lowest empty state are means over any states that are degenerate with them. Those within 0.3 eV can differ, since a flatter band nearby can outweigh that state.", "The remaining notes are on the crystal's structure and ground state.", "In our tests on oxides, the gap in r²SCAN with a U missed measured ones by 0.5 eV on average, and was about as often too wide as too narrow.", "r²SCAN+U can choose the wrong magnetic order, or give one to a crystal that really has none."], "caution": "Some of these results are doubtful; see the notes after them.", "values": {"filled_shells": {"Zn 3d": {"electrons_per_atom": 9.9, "centre_eV": -6.31, "lower_mark_eV": -7.5, "upper_mark_eV": -4.4}, "Cr 3d": {"electrons_per_atom": 4.3, "centre_eV": -1.42, "lower_mark_eV": -5.5, "upper_mark_eV": -0.1}, "As 4s": {"electrons_per_atom": 0.5, "centre_eV": -11.36, "lower_mark_eV": -12.6, "upper_mark_eV": -8.0}, "As 4p": {"electrons_per_atom": 1.1, "centre_eV": -7.34, "lower_mark_eV": -8.9, "upper_mark_eV": -4.7}, "O 2p": {"electrons_per_atom": 4.9, "centre_eV": -5.05, "lower_mark_eV": -8.3, "upper_mark_eV": -3.2}}, "shares_within_0.3_eV_of_the_valence_band_top_percent": {"Cr 3d": 78, "O 2p": 13, "As 4p": 1, "the rest": 7}, "shares_within_0.3_eV_of_the_conduction_band_bottom_percent": {"As 4s": 24, "O 2p": 16, "Cr 3d": 3, "As 4p": 1, "the rest": 57}, "shares_of_the_highest_filled_state_percent": {"Cr 3d": 77, "O 2p": 16, "As 4p": 1, "the rest": 7}, "shares_of_the_lowest_empty_state_percent": {"As 4s": 23, "O 2p": 13, "Cr 3d": 4, "the rest": 59}}, "structure": {"cell": {"a": 7.229, "b": 8.554, "c": 9.603, "beta": 113.38}, "sites": [["Zn", "4e", 0.2326, 0.0648, 0.1108], ["Cr", "4e", 0.2884, 0.061, 0.6549], ["As", "4e", 0.0454, 0.7328, 0.7336], ["As", "4e", 0.463, 0.7313, 0.0321], ["O", "4e", 0.0118, 0.5897, 0.6064], ["O", "4e", 0.1463, 0.2442, 0.7085], ["O", "4e", 0.0995, 0.5964, 0.18], ["O", "4e", 0.239, 0.6593, 0.8953], ["O", "4e", 0.3714, 0.2431, 0.5511], ["O", "4e", 0.4336, 0.5982, 0.604], ["O", "4e", 0.4902, 0.0825, 0.3443]], "relaxed_in": "r²SCAN+U (U = 1 eV on Cr)", "starting_structure": "a calculated one from the Materials Project"}, "ground_state": {"method": "r²SCAN+U", "program": "our DFT code", "energy_above_hull_meV_per_atom": 123, "magnetic_order": "antiferromagnetic", "kind_of_order_is_decided_in_this_method": false}, "notes_on_the_results": {"notes": ["The rest of the states lies in shells that aren't named, such as most elements' outer s, or in no orbital, as between the atoms. At the conduction-band bottom it is so large that the named shells are a poor description. Most metals' empty p shells aren't projected on, so their neighbours' counts and shares take in part of that weight.", "The remaining notes are on the crystal's structure and ground state.", "The crystal's relaxation moved far from the starting structure.", "The magnetic order is undecided, since the lowest states are too close to rank with confidence.", "The gap depends on the order: in r²SCAN+U and on the same k-points, another state, with a net moment of 4.0 μB per formula unit, has a gap that is 0.06 eV narrower.", "The electrons with a U may settle in several states, and this is the lowest that a search found in this cell."]}, "run_times": {"this_property": ["Our DFT code, r²SCAN+U single point with density of states (44 atoms, 80 k-points, 441-point k-mesh for the density of states, spin-polarised): 16 min on 16 vCPUs (Intel Xeon)."]}}